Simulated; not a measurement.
{"formula": "C6H18AsCl2NSi2", "space_group": "P-1", "property": "Bader charges", "method": {"name": "r²SCAN+rVV10, with Bader's analysis of the density", "program": "our DFT code", "known_error": "In our tests on over 100 crystals, our DFT code's and VASP's mean charges of an element differed by 0.01 e in the median, and by about 0.3 e at most, in perchlorates, where our DFT code's match a calculation with all the electrons."}, "notes": ["A Bader charge is not an oxidation state: in a salt it's usually smaller, and in an alloy it also counts how the atoms share the space.", "Our own script averages the atoms' charges, and gives any maximum of the density on a bond between two like atoms of a non-metal or metalloid to those atoms.", "The remaining notes are on the crystal's structure and ground state.", "In a crystal of molecules, the gap in r²SCAN+rVV10 was typically 35 to 45% narrower than by G₀W₀ in our tests."], "values": {"mean_charges_e": {"N": -2.02, "H": 0.03, "Si": 2.99, "C": -0.81, "As": 1.42, "Cl": -0.52}, "mean_basin_volumes_Å3": {"N": 16.8, "H": 7.2, "Si": 4.2, "C": 14.2, "As": 18.0, "Cl": 32.5}}, "structure": {"cell": {"a": 7.89, "b": 8.51, "c": 11.137, "alpha": 91.08, "beta": 94.83, "gamma": 116.2}, "sites": [["N", "2i", 0.0197, 0.157, 0.2748], ["H", "2i", 0.0203, 0.5355, 0.3372], ["H", "2i", 0.1137, 0.4843, 0.0758], ["H", "2i", 0.1578, 0.5003, 0.4577], ["H", "2i", 0.1919, 0.7314, 0.9475], ["H", "2i", 0.1953, 0.6072, 0.8192], ["H", "2i", 0.1902, 0.3227, 0.0459], ["H", "2i", 0.2676, 0.6649, 0.3562], ["H", "2i", 0.2727, 0.0958, 0.9514], ["H", "2i", 0.2851, 0.8033, 0.5744], ["H", "2i", 0.3224, 0.226, 0.8251], ["H", "2i", 0.3472, 0.0299, 0.5744], ["H", "2i", 0.3572, 0.5384, 0.096], ["H", "2i", 0.4057, 0.7845, 0.8848], ["H", "2i", 0.4416, 0.3581, 0.4223], ["H", "2i", 0.4865, 0.1508, 0.8855], ["H", "2i", 0.4792, 0.305, 0.2754], ["H", "2i", 0.4979, 0.9579, 0.6561], ["H", "2i", 0.4618, 0.4773, 0.6799], ["Si", "2i", 0.1992, 0.3758, 0.2665], ["Si", "2i", 0.2252, 0.9079, 0.7685], ["C", "2i", 0.155, 0.5322, 0.3632], ["C", "2i", 0.2154, 0.4352, 0.1063], ["C", "2i", 0.253, 0.7393, 0.8622], ["C", "2i", 0.3354, 0.1158, 0.8657], ["C", "2i", 0.3492, 0.9266, 0.6301], ["C", "2i", 0.4333, 0.3868, 0.3273], ["As", "2i", 0.1206, 0.016, 0.3296], ["Cl", "2i", 0.1157, 0.8691, 0.1564], ["Cl", "2i", 0.1264, 0.205, 0.6011]], "relaxed_in": "r²SCAN+rVV10", "starting_structure": "a measured one from the Crystallography Open Database"}, "ground_state": {"method": "r²SCAN+rVV10", "program": "our DFT code", "energy_above_hull_meV_per_atom": 91, "magnetic_order": "none"}, "notes_on_the_results": {"notes": ["The basins leave out 3% of the cell, where the density is under 0.001 electrons per bohr³.", "The remaining notes are on the crystal's structure and ground state.", "Its volume ends 6% smaller than in the measured structure from which it began. The calculation leaves out thermal and zero-point expansion."]}, "run_times": {"this_property": ["Our DFT code, r²SCAN+rVV10 single point with Bader charges (60 atoms, 75 k-points): 35 s on 16 vCPUs (AMD EPYC)."]}}